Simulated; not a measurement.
{"material": "amorphous SiO₂/largely crystalline HfO₂ with an oxide layer of 50% Dy and 50% Zr, at 10.9×10¹⁴ cations/cm²", "family": "thinner and thicker dipole layers between amorphous silica and largely crystalline hafnia", "design": {"dopant": "Dy", "codopant": "Zr", "share": 50, "cations": 12}, "added_cations_1e14_per_cm2": {"Dy": 5.44, "Zr": 5.44}, "method": "Learned potentials made this structure. NEP89 quenched the two films, and PET-MAD relaxed them, and then, with every mass set to 25 u, melted the middle of the stack at 5000 K, held it at 3200 K for 4.5 ps, cooled it to 1400 K in 9 ps and then to 100 K, and relaxed it. r²SCAN in our DFT code at 500 eV (PAW, Γ point, dipole correction) then relaxed it for up to 12 steps, towards 0.12 eV/Å. Atoms tagged 0 stayed where the potentials put them, and those tagged 2 moved as one body. The undoped stacks' and crystalline oxides' values were calculated beforehand in our DFT code, with the same PAW files. A threshold shift is the vacuum step of a blank, which is the same stack with a layer of HfO₂, less this stack's. The learned potential is poor for open 4f shells, so it melted Y in place of Dy, and only the DFT relaxation tells the two apart. There Dy is trivalent, with its 4f electrons held in the core, so their levels are left out of the gap. The blank's layer has as many cations as this one. What HSE06 adds to the blank is taken from a blank with eight. No cell was tested for whether bonds still join the silica to the hafnia.", "check_against_measurements": "At this dose the method failed its check. With La, Al and Y, mean shifts from the blank were 0.37 V off, where predicting no shift gives 0.29, though the three came out in the measured order. From the stack with no layer, which wasn't the check's zero, they were 0.20 V off. The measured values were interpolated or scaled from other doses, and the other elements and quantities are unchecked at this one. Measured with Dy alone, in other stacks: about −0.25 V from a 1 nm cap, of which an unknown share reached the interface (Van Elshocht et al., Journal of Vacuum Science and Technology B 27, 209, 2009). No measured shift was compared for Zr.", "limits": "There is no silicon channel, gate metal or fixed charge, and the layer was put at the interface by hand. The potentials have no explicit long-range electrostatics. PET-MAD's energies favour large dipoles more than r²SCAN's do, so it probably exaggerates differences between layers. The slab's free faces can set its gap. The melt's height is fixed by an assumed volume for each oxide, which the added thickness mostly repeats.", "note": "This is one small glass. Its step scatters from glass to glass by 0.6 to 1.2 V, depending on the layer, so only the mean of many is a prediction. A state's shares are as our DFT code divides it among the atoms, and another division would give other shares.", "caution": "Some of these results are doubtful; see the notes after them.", "zero_of_the_shifts": "The blank only adds HfO₂ to HfO₂, which should shift nothing, yet its vacuum step lies 0.41 ± 0.05 V from that of the stack with no layer, for an unknown cause. So the zero of these shifts is unsure by about that much, and those from the blank were mostly more negative than the measured ones. This layer's mean shift is negative from the blank and positive from the stack with no layer, so the calculation doesn't show which way it moves a threshold.", "threshold_shift_of_all_cells_V": {"mean": -0.297, "standard_error": 0.068, "cells": 128, "mean_from_the_stack_with_no_layer": 0.113}, "r2SCAN": {"vacuum_step_hafnia_less_silica_eV": -1.402, "slab_gap_eV": 4.005, "highest_filled_state_shares": {"O": 0.94, "Si": 0.0, "Hf": 0.01, "Dy": 0.02, "Zr": 0.03}, "lowest_empty_state_shares": {"O": 0.39, "Si": 0.0, "Hf": 0.61, "Dy": 0.0, "Zr": 0.0}, "threshold_shift_V": -0.543, "largest_force_left_eV_per_angstrom": 0.09, "dopants": {"Dy": {"effective_coordination_number": 5.17, "oxygen_bond_angstrom": 2.246, "share_of_its_oxygens_on_Si": 0.22, "share_of_its_oxygens_on_Hf": 0.41}, "Zr": {"effective_coordination_number": 5.11, "oxygen_bond_angstrom": 2.076, "share_of_its_oxygens_on_Si": 0.23, "share_of_its_oxygens_on_Hf": 0.35}}, "Si_O_Si_bridges": 44, "oxygens_on_one_Si": 8, "O_O_bonds": 0}, "structure_from_the_learned_potentials": {"cell_angstrom": [10.5, 10.5, 30.0], "elements": "O O O O O Si Si O O O O O O O Si O O Si O O O Si Si Si Si O O Si O O O Si O Si O O O O O O O Si O O O Si O Si O O Si Si O O Si O Si O O Si Si O O O Si O Si O O Si O Si Hf Hf Hf Hf Hf O O O O Hf O O Hf O Hf Hf Hf O O O O Hf O Hf O O O O O O O O O O O O O O O Hf Hf O Hf O Hf O O O Hf O Hf O O O O Hf O Hf O Hf Hf Hf O O O O O O O O O Hf O Dy O O O Dy O O O Zr O O Dy O Dy Zr Zr Dy O O O O O O Dy Zr O O O O Zr Zr O", "tags": "111011110011111000011110100010110000011011011000010000010010110001100001212121212122212122111222111222212211211212212212111122111111212212212211111111111111111111111111111111111", "positions_angstrom": [[2.932, 9.269, 12.914], [2.574, 7.983, 10.568], [2.188, 4.746, 9.952], [6.349, 4.383, 5.644], [6.838, 9.053, 8.986], [2.456, 7.906, 12.205], [1.686, 3.984, 11.301], [5.816, 5.782, 11.734], [3.03, 7.819, 5.997], [0.044, 4.913, 8.375], [10.379, 0.15, 10.025], [9.258, 3.398, 9.856], [7.894, 10.452, 10.636], [4.936, 3.264, 12.869], [2.176, 0.974, 11.27], [4.617, 9.996, 6.165], [5.6, 1.878, 5.651], [1.66, 4.864, 8.431], [2.139, 3.711, 7.399], [3.09, 6.686, 13.04], [7.292, 7.92, 11.346], [7.509, 1.473, 10.974], [2.509, 9.044, 9.336], [7.954, 4.515, 5.909], [6.938, 6.386, 10.826], [3.749, 8.804, 8.346], [10.024, 2.492, 7.33], [2.183, 3.877, 5.778], [6.976, 2.407, 9.74], [4.959, 3.397, 7.724], [1.681, 2.435, 10.816], [9.09, 4.286, 11.258], [3.728, 3.622, 5.348], [8.817, 10.15, 6.045], [9.662, 0.844, 5.313], [1.021, 2.878, 5.183], [1.15, 9.013, 8.343], [6.222, 1.282, 11.954], [6.466, 6.506, 9.257], [2.187, 6.271, 7.836], [0.168, 4.604, 11.669], [4.839, 2.157, 11.792], [5.723, 0.973, 8.123], [9.307, 8.453, 9.684], [2.608, 0.022, 10.045], [6.803, 7.678, 8.196], [1.872, 5.429, 5.37], [10.202, 9.527, 8.827], [5.679, 7.827, 7.027], [3.537, 1.192, 12.24], [5.149, 3.364, 6.096], [10.038, 2.383, 5.702], [9.385, 9.998, 7.546], [8.171, 4.303, 7.524], [5.798, 0.552, 6.541], [4.524, 2.437, 10.198], [9.48, 3.697, 8.272], [8.848, 3.365, 5.163], [0.946, 0.484, 12.248], [4.233, 8.568, 6.832], [7.85, 8.926, 10.239], [8.975, 1.715, 11.679], [7.244, 10.468, 6.162], [8.555, 5.945, 5.392], [9.135, 7.288, 6.112], [2.387, 4.282, 12.698], [5.529, 2.374, 8.909], [8.223, 7.359, 7.47], [0.26, 7.228, 6.289], [1.817, 6.752, 6.325], [8.934, 8.699, 5.31], [9.891, 0.35, 11.606], [0.917, 1.452, 24.401], [5.193, 5.03, 20.673], [3.511, 3.203, 23.316], [10.284, 8.633, 20.762], [8.759, 6.703, 23.293], [3.881, 4.98, 19.119], [2.395, 4.951, 23.021], [3.842, 6.716, 21.144], [7.64, 4.954, 23.008], [2.475, 3.294, 19.425], [4.882, 3.207, 24.79], [7.324, 10.197, 24.826], [6.176, 1.451, 24.412], [1.086, 9.575, 17.802], [3.512, 6.704, 23.314], [7.832, 3.214, 19.208], [8.757, 10.202, 23.292], [2.068, 3.2, 24.837], [8.128, 3.786, 17.065], [1.522, 8.019, 19.991], [6.547, 1.948, 15.526], [6.176, 4.952, 24.41], [10.126, 3.202, 24.768], [0.921, 4.95, 24.403], [4.074, 2.114, 18.977], [7.039, 10.131, 17.199], [1.413, 3.354, 17.655], [4.921, 1.459, 22.831], [4.922, 8.453, 22.829], [7.325, 6.703, 24.824], [2.067, 6.703, 24.83], [3.778, 10.19, 21.025], [7.641, 8.452, 23.005], [10.168, 1.456, 22.811], [3.795, 3.252, 21.212], [8.978, 3.136, 21.11], [10.169, 8.456, 22.813], [9.194, 8.673, 19.036], [3.684, 10.477, 17.679], [6.178, 8.45, 24.408], [7.966, 6.762, 19.312], [7.324, 3.204, 24.826], [0.92, 8.454, 24.401], [6.433, 6.696, 20.924], [3.51, 10.206, 23.313], [4.88, 10.206, 24.785], [6.354, 3.282, 20.717], [2.066, 10.203, 24.834], [2.465, 9.884, 19.422], [9.278, 6.722, 21.021], [5.154, 1.614, 20.577], [6.252, 10.285, 20.582], [10.127, 6.704, 24.767], [4.881, 6.704, 24.789], [1.603, 1.291, 19.209], [5.232, 8.382, 20.686], [1.256, 6.597, 17.57], [2.634, 6.602, 19.058], [3.945, 8.258, 19.031], [10.348, 4.724, 20.831], [8.758, 3.203, 23.293], [10.428, 1.376, 20.641], [2.393, 1.455, 23.018], [10.169, 4.951, 22.815], [6.698, 5.128, 18.939], [2.396, 8.456, 23.02], [4.919, 4.957, 22.83], [1.014, 10.21, 20.976], [10.125, 10.208, 24.767], [7.64, 1.452, 23.015], [8.956, 10.232, 21.13], [7.681, 10.305, 19.127], [8.84, 6.713, 17.417], [5.216, 8.803, 17.161], [6.618, 8.318, 19.028], [6.535, 1.628, 18.802], [1.496, 5.225, 19.929], [1.744, 1.127, 16.908], [0.837, 7.756, 12.537], [10.035, 4.576, 14.986], [9.249, 4.82, 19.195], [3.597, 0.168, 14.268], [4.95, 3.689, 16.956], [0.57, 7.473, 15.13], [7.656, 0.139, 15.095], [9.072, 1.687, 14.767], [4.79, 5.238, 13.424], [0.366, 9.209, 14.047], [10.371, 8.141, 17.03], [0.917, 5.768, 13.647], [1.744, 10.329, 15.048], [9.347, 9.811, 12.743], [3.502, 1.684, 15.624], [9.519, 9.41, 15.613], [8.38, 5.648, 10.774], [9.084, 1.448, 19.084], [10.275, 4.803, 17.157], [8.278, 3.449, 14.685], [8.348, 3.884, 12.634], [5.177, 9.874, 15.093], [5.281, 6.767, 16.569], [1.024, 3.052, 20.916], [5.139, 1.752, 16.934], [6.276, 5.078, 16.764], [6.618, 4.833, 14.81]]}, "structure_after_r2SCAN": {"cell_angstrom": [10.5, 10.5, 30.0], "elements": "O O O O O Si Si O O O O O O O Si O O Si O O O Si Si Si Si O O Si O O O Si O Si O O O O O O O Si O O O Si O Si O O Si Si O O Si O Si O O Si Si O O O Si O Si O O Si O Si Hf Hf Hf Hf Hf O O O O Hf O O Hf O Hf Hf Hf O O O O Hf O Hf O O O O O O O O O O O O O O O Hf Hf O Hf O Hf O O O Hf O Hf O O O O Hf O Hf O Hf Hf Hf O O O O O O O O O Hf O Dy O O O Dy O O O Zr O O Dy O Dy Zr Zr Dy O O O O O O Dy Zr O O O O Zr Zr O", "tags": "111011110011111000011110100010110000011011011000010000010010110001100001212121212122212122111222111222212211211212212212111122111111212212212211111111111111111111111111111111111", "positions_angstrom": [[2.726, 9.294, 12.869], [2.63, 7.987, 10.5], [2.197, 4.779, 9.945], [6.349, 4.383, 5.644], [6.849, 9.063, 8.962], [2.408, 7.911, 12.105], [1.646, 4.003, 11.26], [5.784, 5.807, 11.695], [3.03, 7.819, 5.997], [0.044, 4.913, 8.375], [10.362, 0.212, 9.959], [9.226, 3.4, 9.835], [7.875, 10.505, 10.572], [4.898, 3.296, 12.778], [2.127, 1.019, 11.177], [4.617, 9.996, 6.165], [5.6, 1.878, 5.651], [1.66, 4.864, 8.431], [2.139, 3.711, 7.399], [3.054, 6.72, 12.951], [7.253, 7.956, 11.321], [7.472, 1.517, 10.945], [2.508, 9.061, 9.303], [7.954, 4.515, 5.909], [6.912, 6.417, 10.806], [3.749, 8.804, 8.346], [10.024, 2.492, 7.33], [2.183, 3.877, 5.778], [6.94, 2.463, 9.726], [4.959, 3.397, 7.724], [1.632, 2.472, 10.719], [9.043, 4.329, 11.197], [3.728, 3.622, 5.348], [8.817, 10.15, 6.045], [9.662, 0.844, 5.313], [1.021, 2.878, 5.183], [1.15, 9.013, 8.343], [6.174, 1.286, 11.901], [6.434, 6.518, 9.243], [2.187, 6.271, 7.836], [0.127, 4.621, 11.599], [4.805, 2.179, 11.722], [5.723, 0.973, 8.123], [9.31, 8.482, 9.712], [2.581, 0.043, 9.991], [6.803, 7.678, 8.196], [1.872, 5.429, 5.37], [10.202, 9.527, 8.827], [5.679, 7.827, 7.027], [3.489, 1.218, 12.142], [5.149, 3.364, 6.096], [10.038, 2.383, 5.702], [9.385, 9.998, 7.546], [8.171, 4.303, 7.524], [5.798, 0.552, 6.541], [4.475, 2.432, 10.139], [9.48, 3.697, 8.272], [8.848, 3.365, 5.163], [0.901, 0.558, 12.17], [4.233, 8.568, 6.832], [7.842, 8.96, 10.229], [8.929, 1.753, 11.66], [7.244, 10.468, 6.162], [8.555, 5.945, 5.392], [9.135, 7.288, 6.112], [2.336, 4.284, 12.66], [5.513, 2.378, 8.888], [8.223, 7.359, 7.47], [0.26, 7.228, 6.289], [1.817, 6.752, 6.325], [8.934, 8.699, 5.31], [9.85, 0.411, 11.523], [0.968, 1.763, 24.021], [5.239, 5.314, 20.307], [3.562, 3.513, 22.936], [10.353, 8.94, 20.401], [8.811, 7.013, 22.913], [3.947, 5.275, 18.731], [2.446, 5.262, 22.64], [3.884, 7.006, 20.761], [7.691, 5.264, 22.628], [2.518, 3.603, 19.06], [4.933, 3.517, 24.409], [7.375, 10.508, 24.446], [6.227, 1.762, 24.032], [1.059, 9.906, 17.56], [3.563, 7.015, 22.933], [7.864, 3.476, 18.861], [8.809, 10.513, 22.912], [2.12, 3.511, 24.457], [8.092, 4.037, 16.801], [1.594, 8.32, 19.679], [6.58, 2.15, 15.227], [6.228, 5.263, 24.029], [10.178, 3.513, 24.388], [0.972, 5.261, 24.023], [4.117, 2.412, 18.6], [7.135, 10.341, 16.865], [1.422, 3.682, 17.309], [4.972, 1.769, 22.45], [4.973, 8.763, 22.449], [7.376, 7.013, 24.444], [2.118, 7.014, 24.45], [3.828, 10.521, 20.665], [7.692, 8.762, 22.625], [10.22, 1.766, 22.431], [3.836, 3.559, 20.829], [9.033, 3.428, 20.743], [10.22, 8.767, 22.433], [9.222, 8.935, 18.701], [3.72, 10.757, 17.32], [6.229, 8.761, 24.028], [8.0, 7.046, 18.997], [7.376, 3.514, 24.446], [0.972, 8.764, 24.02], [6.475, 6.991, 20.596], [3.561, 10.516, 22.932], [4.932, 10.516, 24.404], [6.39, 3.558, 20.36], [2.117, 10.514, 24.453], [2.511, 10.192, 19.055], [9.334, 7.026, 20.668], [5.183, 1.894, 20.207], [6.298, 10.576, 20.227], [10.179, 7.014, 24.387], [4.932, 7.015, 24.409], [1.656, 1.619, 18.849], [5.277, 8.681, 20.329], [1.256, 6.886, 17.322], [2.697, 6.902, 18.729], [3.986, 8.574, 18.689], [10.4, 5.026, 20.463], [8.809, 3.514, 22.913], [10.478, 1.683, 20.268], [2.444, 1.766, 22.638], [10.22, 5.262, 22.435], [6.707, 5.416, 18.627], [2.447, 8.767, 22.639], [4.97, 5.268, 22.45], [1.063, 10.528, 20.609], [10.176, 10.519, 24.386], [7.691, 1.763, 22.634], [9.007, 10.539, 20.747], [7.733, 10.594, 18.784], [8.818, 6.989, 17.1], [5.266, 9.068, 16.852], [6.652, 8.598, 18.7], [6.562, 1.889, 18.435], [1.575, 5.525, 19.614], [1.623, 1.446, 16.579], [0.78, 7.743, 12.326], [9.957, 4.749, 14.766], [9.257, 5.121, 18.863], [3.53, 0.276, 14.123], [4.861, 3.95, 16.495], [0.568, 7.581, 14.937], [7.752, 0.312, 14.803], [9.174, 1.876, 14.717], [4.722, 5.267, 13.368], [0.442, 9.269, 13.818], [10.368, 8.416, 16.796], [0.875, 5.831, 13.505], [1.701, 10.462, 14.911], [9.314, 9.853, 12.635], [3.438, 1.904, 15.302], [9.566, 9.581, 15.356], [8.37, 5.71, 10.721], [9.129, 1.741, 18.706], [10.279, 5.132, 16.859], [8.217, 3.581, 14.585], [8.242, 3.898, 12.512], [5.194, 10.086, 14.843], [5.178, 7.019, 16.278], [1.066, 3.357, 20.543], [5.095, 2.012, 16.591], [6.19, 5.361, 16.518], [6.628, 5.085, 14.61]]}, "notes_on_the_results": {"known_limit": "Where our DFT code holds a lanthanide's 4f shell in the core, it uses pslibrary's PAW files with an added f projector. That projector was set by agreement with VASP, so a repeat in VASP isn't wholly independent. "}, "run_times": ["melt and quench of 2 cells with the learned potential PET-MAD, 64 runs (177 atoms): 2,281 to 5,021 s each on 4 vCPUs (AMD EPYC, Intel Xeon).", "r²SCAN relaxation in our DFT code, 128 runs (177 atoms): 111 to 1,542 s each on 16 vCPUs (AMD EPYC, Intel Xeon).", "HSE06 single point in our DFT code, 4 runs (177 atoms): 526 to 774 s each on 16 vCPUs (AMD EPYC)."]}